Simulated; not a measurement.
{"material": "A free film of antipolar orthorhombic (Pbca) ZrO2 with (001) faces, 6 layers of cations thick, at its crystal's own lattice, bare, doped with 1 × (1 Ti for Zr) in the cell", "series": ["A free film of ZrO2, 6 layers of cations thick, with 4 in each, at its crystal's own lattice, doped with 1 × (1 Ti for Zr) in the cell. What changes is the phase and its face.", "A free film of a compound in the phase antipolar orthorhombic (Pbca) with (001) faces, 6 layers of cations thick, at its crystal's own lattice, bare, doped with 1 × (1 Ti for the host's cation) in the cell. What changes is the compound.", "A free film of antipolar orthorhombic (Pbca) ZrO2 with (001) faces, 6 layers of cations thick, at its crystal's own lattice, bare, doped with 1 × (a dopant's neutral group) in the cell. What changes is the dopant."], "method": "Plane-wave PAW DFT in VASP 6.6.1, with static nuclei and a 600 eV cutoff, on a neutral periodic film of Zr23TiO48 with 14 Å of vacuum and a dipole correction. It was cut from the crystal's r²SCAN+rVV10 structure (indexed on a cell of 10.068, 5.263 and 5.085 Å at 90.0°, 90.0° and 90.0°), with a face of 5.263 × 10.068 Å at 90.0°. Energies are on a 2×1 k-mesh that is shifted off Γ. Levels are on a 2×2 one with Γ, which can miss a band's edge, and so are HSE06's energies, as differences from r²SCAN+rVV10's. One-shot HSE06 is HSE06's energy and levels on r²SCAN+rVV10's orbitals, without self-consistency. There is no vibrational energy, substrate or electrode. The cell has 24 cation sites, 4 in each layer, so the dopants aren't dilute. At each depth the learned potential PET-MAD, with an electrostatic term of ours, searched their sites and surroundings, from the undoped film's r²SCAN+rVV10 structure. Both faces are grooved, as each outer plane has only half of its cations, in ridges. The layers here are equal groups of cations in order of height, so the top one is the ridge and half of the plane under it, and the second has the rest of that plane and half of the next. The middle has that one's other half, so a dopant there can lie as near a face as one in the second layer. Depths count from halfway up the ridge. The dopants stay in the named layers of cations, or for an anion beside them, and anything that only balances their charge may lie about a layer further. The middle is only 2 layers under a face's, so it isn't the bulk. It is both central layers, which dopants may share, so the sign of the vacuum's step there can depend on which the search took. r²SCAN+rVV10 relaxed the lowest few, with every atom free and steps from PET-MAD, and the other functionals' values are single points on the lowest that keeps the phase, or failing that the lowest. For the solution energy the undoped film takes up 1 cation of rutile TiO2 and gives off 1 cation of monoclinic ZrO2. By our own mark, a doped film keeps its phase if the bonds of the half of its cations that lie furthest from the dopants are, as vectors, within 0.16 Å of the undoped film's on average.", "known_errors": ["r²SCAN+rVV10's segregation energies, against 4 estimated from annealed surfaces (Y in ZrO2 and Al2O3, Ca in MgO and Mg in Al2O3): 143% off on average (our mark is 50%), and 3 are too large in size; 4 of 4 have the right sign. This missed our marks. Their trends across dopants, and the solution energies, are unchecked.", "The crystals' ionisation energies in HSE06, one-shot or self-consistent, against 9 from photoemission on oxides and GaN: 7% off on average (our mark is 10%), and 3 are too large in size; the changes between them are 71% off (mark 50%), and 24 of 27 go the right way. This missed our marks.", "A search with twice the effort, from another seed, found a lower form, by over 0.05 eV a cell, in 3 of 35 of the dopants' depths that keep their phase. The largest gain was 1.05 eV a cell, or 70% of their mean solution energy.", "In PBEsol, Quantum ESPRESSO's energies for each area differ from VASP's by 1.1% on average, in 82 of our bare films.", "On average over the 319 of our bare ZrO2 films that had both, one-shot HSE06 differs from self-consistent HSE06 by 0.2% in the energy for each area, +0.05 eV (+0.6%) in the ionisation energy and +0.12 eV (+2.4%) in the gap.", "A dopant's own empty level may be further off. One-shot gaps are wider than self-consistent ones by 10% in TiO2, 32% in CeO2, and within 5% of them in our other compounds that had both.", "A doped film often has several nearly tied forms, and which is lowest can change the vacuum's step by 1 eV, or as much as its whole size."], "doubts": ["Some of these results are doubtful; see the notes after them."], "thickness_at_the_crystal's_density_nm": 1.53, "segregation_energy_eV_per_Ti": {"about": "The film's energy with the dopants there, over that with them in its middle.", "in the top layer": {"r²SCAN+rVV10": -0.959, "r²SCAN": -0.911, "PBEsol": -0.854, "LDA": -0.971, "one-shot HSE06": -0.953, "methods_agree_on_the_sign": "yes"}, "in the second layer": {"r²SCAN+rVV10": -0.291, "r²SCAN": -0.236, "PBEsol": -0.205, "LDA": -0.295, "one-shot HSE06": -0.359, "methods_agree_on_the_sign": "yes"}}, "about_the_edges": "Against the vacuum beside each face. The film's own edges are its last filled and first empty levels, wherever in the film they lie.", "the_undoped_film's_own_edges_eV": {"r²SCAN+rVV10": {"top": {"ionisation_energy": 7.11, "electron_affinity": 3.35}, "bottom": {"ionisation_energy": 7.11, "electron_affinity": 3.35}, "gap": 3.77}, "one-shot HSE06": {"top": {"ionisation_energy": 7.86, "electron_affinity": 2.93}, "bottom": {"ionisation_energy": 7.86, "electron_affinity": 2.93}, "gap": 4.94}}, "about_the_sites": "Coordinations are Hoppe's effective ones, with their weighted bond lengths, and charges are Bader's.", "with_the_dopants": {"in the top layer": {"search": "PET-MAD relaxed 175 starts, of which 0 left the phase, and r²SCAN+rVV10 relaxed 1. Of PET-MAD's starts, 1 came from the forms that like dopants or hosts take.", "r²SCAN+rVV10_change_in_the_bonds_far_from_them_A": 0.01, "that_change_in_each_layer_from_the_top_A": [0.22, 0.11, 0.04, 0.02, 0.01, 0.0], "solution_energy_eV_per_Ti": {"r²SCAN+rVV10": -0.545, "r²SCAN": -0.507, "PBEsol": -0.49, "LDA": -0.524, "one-shot HSE06": -0.474, "methods_agree_on_the_sign": "yes"}, "change_from_the_undoped_film_in_the_top's_vacuum_over_the_bottom's_eV": {"r²SCAN+rVV10": -0.49, "r²SCAN": -0.49, "PBEsol": -0.45, "LDA": -0.45}, "the_film's_own_edges_eV": {"r²SCAN+rVV10": {"top": {"ionisation_energy": 6.62, "electron_affinity": 3.25}, "bottom": {"ionisation_energy": 7.12, "electron_affinity": 3.74}, "gap": 3.38}, "one-shot HSE06": {"top": {"ionisation_energy": 7.37, "electron_affinity": 2.45}, "bottom": {"ionisation_energy": 7.86, "electron_affinity": 2.94}, "gap": 4.92}}, "r²SCAN+rVV10_sites": [{"what": "Ti", "depth_under_the_top_layer_A": -1.09, "coordination": 4.4, "bond_A": 1.884, "bader_charge_e": 2.26}]}, "in the second layer": {"search": "PET-MAD relaxed 175 starts, of which 0 left the phase, and r²SCAN+rVV10 relaxed 4. Of PET-MAD's starts, 1 came from the forms that like dopants or hosts take. The others ended +0.24, +0.37 and +0.37 eV from this one.", "r²SCAN+rVV10_change_in_the_bonds_far_from_them_A": 0.02, "that_change_in_each_layer_from_the_top_A": [0.62, 0.35, 0.09, 0.04, 0.02, 0.01], "solution_energy_eV_per_Ti": {"r²SCAN+rVV10": 0.122, "r²SCAN": 0.168, "PBEsol": 0.159, "LDA": 0.151, "one-shot HSE06": 0.119, "methods_agree_on_the_sign": "yes"}, "change_from_the_undoped_film_in_the_top's_vacuum_over_the_bottom's_eV": {"r²SCAN+rVV10": -0.86, "r²SCAN": -0.86, "PBEsol": -0.8, "LDA": -0.8}, "the_film's_own_edges_eV": {"r²SCAN+rVV10": {"top": {"ionisation_energy": 6.25, "electron_affinity": 3.12}, "bottom": {"ionisation_energy": 7.13, "electron_affinity": 3.99}, "gap": 3.14}, "one-shot HSE06": {"top": {"ionisation_energy": 7.0, "electron_affinity": 2.22}, "bottom": {"ionisation_energy": 7.87, "electron_affinity": 3.09}, "gap": 4.79}}, "r²SCAN+rVV10_sites": [{"what": "Ti", "depth_under_the_top_layer_A": 1.37, "coordination": 5.2, "bond_A": 1.922, "bader_charge_e": 2.29}]}, "in the middle": {"search": "PET-MAD relaxed 179 starts, of which 0 left the phase, and r²SCAN+rVV10 relaxed 2. Of PET-MAD's starts, 5 came from the forms that like dopants or hosts take. The others ended +0.10 eV from this one.", "r²SCAN+rVV10_change_in_the_bonds_far_from_them_A": 0.01, "that_change_in_each_layer_from_the_top_A": [0.04, 0.06, 0.06, 0.02, 0.01, 0.0], "solution_energy_eV_per_Ti": {"r²SCAN+rVV10": 0.414, "r²SCAN": 0.404, "PBEsol": 0.364, "LDA": 0.447, "one-shot HSE06": 0.479, "methods_agree_on_the_sign": "yes"}, "change_from_the_undoped_film_in_the_top's_vacuum_over_the_bottom's_eV": {"r²SCAN+rVV10": -0.12, "r²SCAN": -0.12, "PBEsol": -0.12, "LDA": -0.12}, "the_film's_own_edges_eV": {"r²SCAN+rVV10": {"top": {"ionisation_energy": 6.99, "electron_affinity": 4.07}, "bottom": {"ionisation_energy": 7.12, "electron_affinity": 4.2}, "gap": 2.92}, "one-shot HSE06": {"top": {"ionisation_energy": 7.74, "electron_affinity": 3.17}, "bottom": {"ionisation_energy": 7.86, "electron_affinity": 3.29}, "gap": 4.57}}, "r²SCAN+rVV10_sites": [{"what": "Ti", "depth_under_the_top_layer_A": 3.64, "coordination": 5.5, "bond_A": 2.006, "bader_charge_e": 2.32}]}}, "r²SCAN+rVV10_structure_with_the_dopants_in_the_top_layer": {"cell_A": [[5.263, 0.0, 0.0], [0.0, 10.068, 0.0], [0.0, 0.0, 30.4]], "fractional_positions": {"O": "0.3114 0.7054 0.7691; 0.8303 0.7827 0.7546; 0.2361 0.9973 0.7129; 0.7143 0.0215 0.7115; 0.7638 0.5317 0.7103; 0.2352 0.4904 0.7096; 0.1746 0.7392 0.6886; 0.6373 0.7870 0.6758; 0.6251 0.2986 0.6529; 0.1243 0.2143 0.6522; 0.2685 0.9810 0.6279; 0.7466 0.0309 0.6267; 0.7744 0.5248 0.6253; 0.2479 0.4781 0.6252; 0.3906 0.7035 0.6012; 0.8983 0.7992 0.6011; 0.3873 0.2092 0.5666; 0.8867 0.2916 0.5659; 0.2503 0.9774 0.5441; 0.7716 0.0241 0.5433; 0.7504 0.5220 0.5426; 0.2741 0.4764 0.5420; 0.6317 0.7918 0.5204; 0.1315 0.7075 0.5186; 0.1352 0.2085 0.4824; 0.6344 0.2898 0.4822; 0.2729 0.9760 0.4604; 0.7724 0.5225 0.4596; 0.7502 0.0222 0.4595; 0.2497 0.4769 0.4587; 0.8855 0.7910 0.4369; 0.3870 0.7080 0.4363; 0.8891 0.2932 0.3984; 0.3886 0.2053 0.3983; 0.2450 0.9745 0.3771; 0.7454 0.5243 0.3767; 0.7711 0.0221 0.3759; 0.2713 0.4769 0.3754; 0.6195 0.7914 0.3515; 0.1191 0.7078 0.3514; 0.7029 0.2541 0.3125; 0.2032 0.2453 0.3124; 0.2148 0.9870 0.2932; 0.7144 0.5123 0.2929; 0.7348 0.0015 0.2900; 0.2347 0.4979 0.2897; 0.7915 0.2909 0.2309; 0.2915 0.2078 0.2309", "Ti": "0.0371 0.6492 0.7378", "Zr": "0.4827 0.8497 0.7337; 0.9643 0.9136 0.6720; 0.4712 0.1167 0.6684; 0.4829 0.5958 0.6683; 0.9796 0.3980 0.6681; 0.5463 0.8796 0.5855; 0.0444 0.1167 0.5855; 0.5456 0.3846 0.5847; 0.0450 0.6237 0.5821; 0.4784 0.1126 0.5023; 0.9785 0.3860 0.5015; 0.9759 0.8865 0.5011; 0.4791 0.6147 0.5000; 0.0456 0.1212 0.4188; 0.5452 0.3777 0.4185; 0.5436 0.8834 0.4174; 0.0432 0.6164 0.4172; 0.9700 0.8896 0.3346; 0.4703 0.6097 0.3344; 0.4720 0.0886 0.3314; 0.9722 0.4109 0.3311; 0.9799 0.1529 0.2632; 0.4796 0.3460 0.2631"}}, "notes_on_the_results": {"doubts": ["With the host's own atoms put back, the film with the dopants in the second layer relaxes in PET-MAD to 1.25 eV over the undoped film, so its values probably include a lasting rearrangement of the host."]}, "run_times": ["a crystal's r²SCAN+rVV10 relaxation in VASP, with steps from PET-MAD, 2 runs (12 to 24 atoms): 274 to 554 s each on 16 vCPUs (AMD EPYC).", "a search of the faces with the learned potential PET-MAD, 6 runs (72 atoms): 166 to 593 s each on 16 vCPUs (AMD EPYC, Intel Xeon).", "a film's r²SCAN+rVV10 relaxation in VASP, with steps from PET-MAD, 14 runs (72 atoms): 602 to 1,526 s each on 16 vCPUs (AMD EPYC, Intel Xeon).", "relaxations with the learned potential PET-MAD, 4 runs (72 atoms): 52 to 106 s each on 8 vCPUs (AMD EPYC, Intel Xeon).", "a search of the dopants' sites with the learned potential PET-MAD, 6 runs (72 atoms): 89 to 168 s each on 32 vCPUs (Intel Xeon).", "a search of the dopants' sites with the learned potential PET-MAD, 3 runs (72 atoms): 24 to 88 s each on 8 vCPUs (Intel Xeon).", "a film's single points in VASP, in r²SCAN+rVV10, r²SCAN, PBEsol and the LDA, with Bader's charges by critic2, 4 runs (72 atoms): 1,736 to 2,750 s each on 16 vCPUs (AMD EPYC).", "a film's one-shot HSE06 single point in VASP, after one in r²SCAN+rVV10, 4 runs (72 atoms): 1,267 to 2,431 s each on 32 vCPUs (AMD EPYC, Intel Xeon).", "a crystal's single points in VASP, in r²SCAN+rVV10, r²SCAN, PBEsol and the LDA, with Bader's charges by critic2, 2 runs (6 to 24 atoms): 170 to 323 s each on 8 vCPUs (AMD EPYC, Intel Xeon).", "a crystal's one-shot HSE06 single point in VASP, after one in r²SCAN+rVV10 (24 atoms): 269 s on 16 vCPUs (AMD EPYC).", "a crystal's r²SCAN+rVV10 relaxation in VASP, with steps from PET-MAD (6 atoms): 218 s on 8 vCPUs (AMD EPYC).", "a crystal's one-shot HSE06 single point in VASP, after one in r²SCAN+rVV10, 2 runs (6 to 12 atoms): 197 to 206 s each on 8 vCPUs (AMD EPYC).", "a crystal's single points in VASP, in r²SCAN+rVV10, r²SCAN, PBEsol and the LDA, with Bader's charges by critic2 (12 atoms): 179 s on 16 vCPUs (AMD EPYC)."]}